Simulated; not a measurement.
{"formula": "Al", "space_group": "Fm-3m", "property": "the elastic constants, and the bulk, shear and Young's moduli", "method": {"name": "small strains, starting from the crystal as relaxed in rVV10", "program": "VASP 6.6.1", "run_in": "rVV10", "as_run": ["VASP strained the relaxed crystal, in rVV10."], "in_general": "The cell is strained slightly along each independent direction, its atoms are relaxed, and the elastic constants are read from the stresses, in the ground state's own method and magnetic order. The moduli are Hill's means for a dense polycrystal at 0 K. They say how a perfect crystal gives at first, and nothing of when it yields or breaks. Our DFT code, VASP or ABINIT gives the forces and stresses, and our own scripts fit the constants to them. Outside our DFT code they also relax the atoms, and they correct VASP's stress for its cutoff."}, "notes": ["VASP strained the relaxed crystal, in rVV10."], "values": {"bulk_modulus_in_GPa": 79, "shear_modulus_in_GPa": 32, "Young's_modulus_in_GPa": 85}, "structure": {"cell": {"a": 4.031}, "sites": [["Al", "4a", 0, 0, 0]], "relaxed_in": "rVV10", "starting_structure": "a measured one from the Crystallography Open Database"}, "notes_on_the_results": {"notes": ["Elastic constants in GPa (atoms relaxed under strains of about 2%): C₁₁ = 114, C₁₂ = 61.8, C₄₄ = 37.0.", "A polycrystal, by Hill's mean: bulk modulus 79.1 GPa, shear modulus 32.0 GPa, Young's modulus 84.7 GPa, Poisson's ratio 0.32."]}, "run_times": {"this_calculation": ["The learned potential PET-OMat, finite-difference Hessian to precondition DFT's relaxation, 2 runs (1 atom): 1 s each on 4 vCPUs (AMD EPYC).", "VASP, rVV10 relaxation in a fixed cell for the elastic constants, 2 runs (1 atom, 29×29×29 k-mesh, 1 step): 31 to 56 s each on 16 vCPUs.", "Together these used 23 vCPU-minutes."]}}